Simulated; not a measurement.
{"material": "amorphous SiO₂/largely crystalline HfO₂ with an oxide layer of 50% Dy and 50% In, at 3.6×10¹⁴ cations/cm²", "family": "thinner and thicker dipole layers between amorphous silica and largely crystalline hafnia", "design": {"dopant": "Dy", "codopant": "In", "share": 50, "cations": 4}, "added_cations_1e14_per_cm2": {"Dy": 1.81, "In": 1.81}, "method": "Learned potentials made this structure. NEP89 quenched the two films, and PET-MAD relaxed them, and then, with every mass set to 25 u, melted the middle of the stack at 5000 K, held it at 3200 K for 4.5 ps, cooled it to 1400 K in 9 ps and then to 100 K, and relaxed it. r²SCAN in our DFT code at 500 eV (PAW, Γ point, dipole correction) then relaxed it for up to 12 steps, towards 0.12 eV/Å. Atoms tagged 0 stayed where the potentials put them, and those tagged 2 moved as one body. The undoped stacks' and crystalline oxides' values were calculated beforehand in our DFT code, with the same PAW files. A threshold shift is the vacuum step of a blank, which is the same stack with a layer of HfO₂, less this stack's. The learned potential is poor for open 4f shells, so it melted Y in place of Dy, and only the DFT relaxation tells the two apart. There Dy is trivalent, with its 4f electrons held in the core, so their levels are left out of the gap. The blank's layer has as many cations as this one. What HSE06 adds to the blank is taken from a blank with eight. No cell was tested for whether bonds still join the silica to the hafnia.", "check_against_measurements": "At this dose the method failed its check. With La, Al and Y, mean shifts from the blank were 0.165 V off, where predicting no shift gives 0.166, though the three came out in the measured order. From the stack with no layer, which wasn't the check's zero, they were 0.05 V off. The measured values were interpolated or scaled from other doses, and the other elements and quantities are unchecked at this one. Measured with Dy alone, in other stacks: about −0.25 V from a 1 nm cap, of which an unknown share reached the interface (Van Elshocht et al., Journal of Vacuum Science and Technology B 27, 209, 2009). No measured shift was compared for In.", "limits": "There is no silicon channel, gate metal or fixed charge, and the layer was put at the interface by hand. The potentials have no explicit long-range electrostatics. PET-MAD's energies favour large dipoles more than r²SCAN's do, so it probably exaggerates differences between layers. The slab's free faces can set its gap. The melt's height is fixed by an assumed volume for each oxide, which the added thickness mostly repeats.", "note": "This is one small glass. Its step scatters from glass to glass by 0.6 to 1.2 V, depending on the layer, so only the mean of many is a prediction. A state's shares are as our DFT code divides it among the atoms, and another division would give other shares.", "caution": "Some of these results are doubtful; see the notes after them.", "zero_of_the_shifts": "The blank only adds HfO₂ to HfO₂, which should shift nothing, yet its vacuum step lies 0.21 ± 0.05 V from that of the stack with no layer, for an unknown cause. So the zero of these shifts is unsure by about that much, and those from the blank were mostly more negative than the measured ones. This layer's mean shift is negative from the blank and positive from the stack with no layer, so the calculation doesn't show which way it moves a threshold.", "threshold_shift_of_all_cells_V": {"mean": -0.118, "standard_error": 0.064, "cells": 128, "mean_from_the_stack_with_no_layer": 0.095}, "r2SCAN": {"vacuum_step_hafnia_less_silica_eV": -1.89, "slab_gap_eV": 3.562, "highest_filled_state_shares": {"Si": 0.04, "O": 0.95, "Hf": 0.0, "Dy": 0.01, "In": 0.0}, "lowest_empty_state_shares": {"Si": 0.02, "O": 0.52, "Hf": 0.3, "Dy": 0.01, "In": 0.14}, "threshold_shift_V": 0.303, "largest_force_left_eV_per_angstrom": 0.108, "dopants": {"Dy": {"effective_coordination_number": 4.82, "oxygen_bond_angstrom": 2.273, "share_of_its_oxygens_on_Si": 0.36, "share_of_its_oxygens_on_Hf": 0.73}, "In": {"effective_coordination_number": 4.47, "oxygen_bond_angstrom": 2.118, "share_of_its_oxygens_on_Si": 0.5, "share_of_its_oxygens_on_Hf": 0.7}}, "Si_O_Si_bridges": 40, "oxygens_on_one_Si": 16, "O_O_bonds": 0}, "structure_from_the_learned_potentials": {"cell_angstrom": [10.5, 10.5, 28.0], "elements": "Si Si Si Si O Si O O O O O O O O Si O Si O O O O Si Si O Si O Si Si O Si O Si O O Si O O Si Si O Si O O O Si O Si O O O O O O O O Si O O O Si O O O O O O Si O O O Si O O O O Hf Hf Hf O O Hf O Hf O Hf O O Hf O O Hf Hf O O Hf Hf O O Hf Hf O O O O Hf O O Hf O Hf O O Hf O O O O O O O Hf O O O O Hf Hf O O O O O Hf Hf O O O O O O O O Hf Hf O O O O O Dy In In O Dy", "tags": "1011010101001010100110011001000000101001000111001101111100101101010111101222222221111221111221211111112211122121212122121112112122111222121222221111111111", "positions_angstrom": [[6.926, 0.904, 15.245], [0.029, 0.477, 6.38], [5.554, 1.122, 11.101], [1.9, 0.533, 10.0], [0.359, 4.674, 5.741], [8.18, 2.391, 11.411], [9.82, 3.483, 7.763], [7.781, 3.52, 12.516], [0.684, 6.24, 7.951], [9.583, 1.658, 11.866], [0.181, 1.954, 5.729], [3.672, 9.9, 8.033], [10.276, 7.576, 10.134], [10.15, 7.222, 5.752], [4.737, 3.863, 9.67], [7.643, 7.976, 5.83], [10.297, 6.245, 9.281], [6.54, 6.491, 7.628], [8.519, 3.264, 5.46], [5.51, 10.453, 9.957], [1.266, 7.214, 14.864], [5.299, 6.483, 8.64], [2.772, 0.63, 7.431], [9.423, 8.312, 14.136], [0.511, 2.278, 12.276], [7.267, 3.893, 7.682], [9.726, 9.904, 8.901], [3.593, 4.88, 12.237], [4.418, 3.445, 8.132], [9.18, 8.419, 6.257], [9.658, 9.838, 5.581], [4.358, 3.107, 6.561], [4.987, 6.878, 5.549], [2.139, 1.494, 8.659], [0.755, 5.352, 11.766], [1.559, 10.446, 6.589], [7.234, 9.99, 14.568], [0.732, 6.16, 6.321], [6.57, 6.749, 6.04], [4.941, 7.943, 9.39], [3.713, 6.039, 6.212], [9.44, 8.628, 7.876], [3.912, 6.239, 7.816], [5.384, 2.568, 10.354], [4.341, 9.467, 9.456], [4.809, 5.876, 12.724], [8.556, 4.02, 8.637], [9.779, 0.637, 7.825], [7.102, 1.207, 11.576], [2.43, 6.358, 17.062], [2.232, 6.563, 5.819], [1.645, 1.496, 11.319], [5.613, 5.251, 9.64], [0.433, 3.847, 12.217], [8.36, 3.106, 9.969], [2.635, 7.281, 15.726], [7.074, 5.351, 5.389], [8.817, 5.601, 8.96], [10.196, 6.358, 12.472], [9.993, 3.36, 6.152], [0.653, 5.2, 10.183], [4.54, 0.854, 12.309], [3.708, 4.437, 5.864], [0.682, 10.027, 9.712], [3.584, 1.677, 6.472], [2.222, 5.746, 12.343], [7.146, 3.866, 6.058], [3.565, 4.32, 10.705], [3.069, 9.955, 10.43], [8.787, 9.844, 10.188], [5.327, 6.18, 14.252], [5.812, 2.971, 5.828], [1.721, 2.406, 17.668], [0.736, 6.624, 22.558], [7.74, 6.624, 22.551], [4.239, 0.005, 21.08], [5.989, 2.67, 22.181], [7.739, 0.007, 21.082], [5.989, 4.14, 20.788], [9.491, 6.668, 20.595], [9.488, 2.669, 22.187], [0.817, 10.041, 18.823], [6.187, 1.025, 18.449], [7.736, 5.337, 18.9], [5.802, 7.619, 18.604], [5.99, 6.668, 20.595], [9.49, 4.14, 20.796], [4.156, 3.047, 15.065], [2.367, 8.846, 16.251], [4.011, 5.034, 19.048], [0.545, 9.317, 15.088], [7.74, 5.255, 21.078], [7.735, 3.817, 22.608], [1.051, 5.498, 18.981], [0.739, 5.257, 21.083], [9.549, 5.727, 18.013], [8.907, 6.484, 16.233], [7.854, 0.028, 18.999], [7.605, 3.544, 14.426], [2.36, 4.254, 17.693], [6.022, 2.113, 14.541], [4.315, 3.628, 17.02], [2.486, 1.42, 20.598], [2.488, 9.393, 20.797], [0.518, 2.707, 15.74], [0.793, 0.653, 15.946], [4.344, 0.353, 18.864], [0.737, 0.007, 21.083], [5.991, 1.417, 20.598], [5.775, 4.485, 18.25], [2.485, 6.671, 20.6], [10.447, 7.622, 18.256], [4.239, 5.256, 21.079], [7.324, 8.411, 17.601], [4.241, 6.622, 22.553], [3.899, 8.123, 18.581], [9.488, 9.392, 20.792], [4.24, 3.815, 22.606], [10.465, 4.206, 17.134], [5.99, 9.389, 20.791], [7.834, 8.318, 15.511], [3.418, 1.229, 15.23], [8.287, 1.853, 15.36], [0.738, 1.374, 22.558], [6.57, 7.174, 14.43], [9.472, 9.403, 18.359], [2.489, 2.669, 22.183], [9.422, 9.454, 16.418], [7.737, 9.066, 22.608], [0.736, 9.067, 22.609], [2.166, 3.886, 15.617], [9.562, 4.041, 14.707], [2.005, 7.439, 18.744], [2.488, 7.919, 22.185], [4.24, 9.064, 22.607], [0.739, 3.817, 22.611], [1.189, 9.749, 13.241], [7.739, 1.374, 22.557], [5.737, 6.225, 17.322], [4.238, 1.373, 22.552], [2.489, 4.142, 20.794], [9.488, 1.42, 20.601], [5.989, 7.918, 22.181], [9.488, 7.918, 22.181], [3.998, 6.829, 15.01], [5.845, 4.692, 14.817], [3.617, 3.616, 13.246], [1.034, 1.974, 13.765], [6.109, 0.51, 16.576], [2.53, 0.432, 17.486], [2.779, 0.667, 13.284], [10.043, 6.086, 14.506], [6.753, 2.816, 18.044], [9.931, 8.795, 11.752]]}, "structure_after_r2SCAN": {"cell_angstrom": [10.5, 10.5, 28.0], "elements": "Si Si Si Si O Si O O O O O O O O Si O Si O O O O Si Si O Si O Si Si O Si O Si O O Si O O Si Si O Si O O O Si O Si O O O O O O O O Si O O O Si O O O O O O Si O O O Si O O O O Hf Hf Hf O O Hf O Hf O Hf O O Hf O O Hf Hf O O Hf Hf O O Hf Hf O O O O Hf O O Hf O Hf O O Hf O O O O O O O Hf O O O O Hf Hf O O O O O Hf Hf O O O O O O O O Hf Hf O O O O O Dy In In O Dy", "tags": "1011010101001010100110011001000000101001000111001101111100101101010111101222222221111221111221211111112211122121212122121112112122111222121222221111111111", "positions_angstrom": [[7.012, 0.697, 15.099], [0.029, 0.477, 6.38], [5.612, 1.118, 11.061], [1.913, 0.501, 9.974], [0.359, 4.674, 5.741], [8.211, 2.391, 11.395], [9.82, 3.483, 7.763], [7.801, 3.486, 12.532], [0.684, 6.24, 7.951], [9.648, 1.727, 11.818], [0.181, 1.954, 5.729], [3.672, 9.9, 8.033], [10.367, 7.504, 10.142], [10.15, 7.222, 5.752], [4.784, 3.846, 9.647], [7.643, 7.976, 5.83], [10.315, 6.184, 9.28], [6.54, 6.491, 7.628], [8.519, 3.264, 5.46], [5.534, 10.45, 9.92], [1.343, 7.036, 14.778], [5.299, 6.483, 8.64], [2.772, 0.63, 7.431], [9.508, 8.184, 14.056], [0.596, 2.256, 12.26], [7.267, 3.893, 7.682], [9.726, 9.904, 8.901], [3.642, 4.854, 12.16], [4.418, 3.445, 8.132], [9.18, 8.419, 6.257], [9.658, 9.838, 5.581], [4.358, 3.107, 6.561], [4.987, 6.878, 5.549], [2.139, 1.494, 8.659], [0.855, 5.316, 11.704], [1.559, 10.446, 6.589], [7.298, 9.807, 14.359], [0.732, 6.16, 6.321], [6.57, 6.749, 6.04], [4.947, 7.938, 9.395], [3.713, 6.039, 6.212], [9.44, 8.628, 7.876], [3.912, 6.239, 7.816], [5.477, 2.568, 10.319], [4.355, 9.46, 9.447], [4.93, 5.768, 12.619], [8.556, 4.02, 8.637], [9.779, 0.637, 7.825], [7.159, 1.183, 11.55], [2.56, 6.214, 16.953], [2.232, 6.563, 5.819], [1.695, 1.453, 11.297], [5.625, 5.253, 9.639], [0.702, 3.83, 12.307], [8.362, 3.118, 9.966], [2.728, 7.125, 15.612], [7.074, 5.351, 5.389], [8.817, 5.601, 8.96], [10.246, 6.256, 12.418], [9.993, 3.36, 6.152], [0.617, 5.06, 10.146], [4.585, 0.879, 12.266], [3.708, 4.437, 5.864], [0.699, 10.004, 9.68], [3.584, 1.677, 6.472], [2.328, 5.818, 12.187], [7.146, 3.866, 6.058], [3.579, 4.242, 10.655], [3.088, 9.935, 10.431], [8.816, 9.805, 10.205], [5.424, 6.039, 14.156], [5.812, 2.971, 5.828], [1.788, 2.249, 17.579], [0.852, 6.501, 22.381], [7.855, 6.501, 22.374], [4.355, -0.118, 20.903], [6.104, 2.547, 22.004], [7.854, -0.116, 20.905], [6.104, 4.017, 20.611], [9.606, 6.546, 20.418], [9.603, 2.546, 22.01], [0.961, 9.823, 18.666], [6.308, 0.942, 18.264], [7.82, 5.203, 18.741], [5.922, 7.535, 18.487], [6.106, 6.545, 20.418], [9.605, 4.018, 20.62], [4.196, 2.914, 14.945], [2.462, 8.677, 16.16], [4.137, 4.923, 18.887], [0.633, 9.152, 15.004], [7.855, 5.132, 20.901], [7.85, 3.694, 22.431], [1.149, 5.404, 18.839], [0.855, 5.134, 20.906], [9.647, 5.606, 17.89], [8.992, 6.319, 16.102], [7.96, -0.058, 18.834], [7.653, 3.385, 14.44], [2.408, 4.109, 17.585], [6.079, 1.955, 14.518], [4.347, 3.486, 16.892], [2.601, 1.298, 20.421], [2.603, 9.27, 20.62], [0.588, 2.522, 15.678], [0.894, 0.472, 15.866], [4.479, 0.253, 18.704], [0.852, -0.116, 20.906], [6.106, 1.294, 20.421], [5.854, 4.4, 18.012], [2.6, 6.549, 20.423], [10.544, 7.485, 18.051], [4.354, 5.133, 20.902], [7.558, 8.222, 17.556], [4.356, 6.499, 22.376], [4.017, 8.024, 18.462], [9.603, 9.269, 20.615], [4.355, 3.692, 22.429], [10.574, 4.084, 17.046], [6.105, 9.267, 20.614], [7.936, 8.184, 15.389], [3.48, 1.082, 15.137], [8.375, 1.631, 15.212], [0.854, 1.252, 22.381], [6.681, 7.005, 14.343], [9.547, 9.252, 18.21], [2.604, 2.546, 22.006], [9.492, 9.367, 16.284], [7.853, 8.943, 22.431], [0.851, 8.944, 22.432], [2.206, 3.728, 15.522], [9.621, 3.839, 14.668], [2.104, 7.371, 18.579], [2.603, 7.797, 22.008], [4.355, 8.941, 22.43], [0.854, 3.694, 22.434], [1.251, 9.605, 13.161], [7.854, 1.252, 22.38], [5.831, 6.172, 17.167], [4.353, 1.25, 22.375], [2.604, 4.019, 20.617], [9.604, 1.298, 20.424], [6.105, 7.795, 22.004], [9.603, 7.796, 22.004], [4.089, 6.712, 14.878], [5.879, 4.551, 14.771], [3.616, 3.614, 13.195], [1.075, 1.818, 13.728], [6.277, 0.205, 16.456], [2.65, 0.291, 17.35], [2.821, 0.52, 13.186], [10.14, 5.865, 14.418], [6.83, 2.72, 17.708], [9.961, 8.727, 11.736]]}, "notes_on_the_results": {"known_limit": "Where our DFT code holds a lanthanide's 4f shell in the core, it uses pslibrary's PAW files with an added f projector. That projector was set by agreement with VASP, so a repeat in VASP isn't wholly independent. "}, "run_times": ["melt and quench of 2 cells with the learned potential PET-MAD, 64 runs (154 atoms): 1,740 to 5,097 s each on 4 vCPUs (AMD EPYC, Intel Xeon).", "r²SCAN relaxation in our DFT code, 128 runs (154 atoms): 79 to 1,364 s each on 16 vCPUs (AMD EPYC, Intel Xeon).", "HSE06 single point in our DFT code, 4 runs (154 atoms): 399 to 471 s each on 16 vCPUs (AMD EPYC)."]}